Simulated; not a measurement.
{"formula": "C8H8BrClO", "space_group": "P2_1/c", "property": "electric field gradients and quadrupole couplings", "method": {"name": "r²SCAN+rVV10", "program": "dft", "known_error": "In our tests on 74 crystals, 83 quadrupole couplings of various elements lay typically 10% from the measured ones, and within 25% four times in five, though small ones can be far off."}, "notes": ["The gradients are for atoms at rest. Vzz is the tensor's principal value of largest size. A coupling is the size of eQVzz/h, for the isotope's tabulated quadrupole moment Q (Stone, IAEA, INDC(NDS)-0833, 2021). A site's number counts its element's sites in the structure's order.", "Our tests had no ²H. Where water or a CH₃, NH₃ or NH₄ group turns, a measured coupling is an average, and can be far smaller.", "The remaining notes are on the crystal's structure and ground state.", "In a crystal of molecules, the gap in r²SCAN+rVV10 was typically 35 to 45% narrower than by G₀W₀ in our tests."], "caution": "Some of these results are doubtful; see the notes after them.", "values": {"sites": {"C1": {"Vzz_1e21_V_per_m2": 2.6, "asymmetry": 0.13}, "C2": {"Vzz_1e21_V_per_m2": 3.37, "asymmetry": 0.94}, "C3": {"Vzz_1e21_V_per_m2": 1.99, "asymmetry": 0.16}, "C4": {"Vzz_1e21_V_per_m2": 2.53, "asymmetry": 0.2}, "C5": {"Vzz_1e21_V_per_m2": -3.48, "asymmetry": 0.22}, "C6": {"Vzz_1e21_V_per_m2": 2.1, "asymmetry": 0.18}, "C7": {"Vzz_1e21_V_per_m2": 4.16, "asymmetry": 0.25}, "C8": {"Vzz_1e21_V_per_m2": 4.73, "asymmetry": 0.18}, "H1": {"Vzz_1e21_V_per_m2": 2.88, "asymmetry": 0.06, "isotope": "2H", "quadrupole_coupling_size_MHz": 0.199, "highest_NQR_line_MHz": 0.152}, "H2": {"Vzz_1e21_V_per_m2": 2.91, "asymmetry": 0.09, "isotope": "2H", "quadrupole_coupling_size_MHz": 0.201, "highest_NQR_line_MHz": 0.155}, "H3": {"Vzz_1e21_V_per_m2": 2.92, "asymmetry": 0.07, "isotope": "2H", "quadrupole_coupling_size_MHz": 0.202, "highest_NQR_line_MHz": 0.155}, "H4": {"Vzz_1e21_V_per_m2": 2.61, "asymmetry": 0.06, "isotope": "2H", "quadrupole_coupling_size_MHz": 0.18, "highest_NQR_line_MHz": 0.138}, "H5": {"Vzz_1e21_V_per_m2": 2.58, "asymmetry": 0.07, "isotope": "2H", "quadrupole_coupling_size_MHz": 0.179, "highest_NQR_line_MHz": 0.137}, "H6": {"Vzz_1e21_V_per_m2": 2.81, "asymmetry": 0.08, "isotope": "2H", "quadrupole_coupling_size_MHz": 0.194, "highest_NQR_line_MHz": 0.15}, "H7": {"Vzz_1e21_V_per_m2": 2.76, "asymmetry": 0.05, "isotope": "2H", "quadrupole_coupling_size_MHz": 0.191, "highest_NQR_line_MHz": 0.145}, "H8": {"Vzz_1e21_V_per_m2": 2.74, "asymmetry": 0.05, "isotope": "2H", "quadrupole_coupling_size_MHz": 0.19, "highest_NQR_line_MHz": 0.144}, "O": {"Vzz_1e21_V_per_m2": 17.1, "asymmetry": 0.79, "isotope": "17O", "quadrupole_coupling_size_MHz": 10.6, "highest_NQR_line_MHz": 2.9}, "Br": {"Vzz_1e21_V_per_m2": 70.6, "asymmetry": 0.05, "isotope": "79Br", "quadrupole_coupling_size_MHz": 527, "highest_NQR_line_MHz": 264}, "Cl": {"Vzz_1e21_V_per_m2": 34.8, "asymmetry": 0.09, "Vzz_axis": "towards a neighbouring C", "isotope": "35Cl", "quadrupole_coupling_size_MHz": 68.8, "highest_NQR_line_MHz": 34.4}}}, "structure": {"cell": {"a": 8.827, "b": 9.508, "c": 10.072, "beta": 96.23}, "sites": [["C", "4e", 0.0102, 0.1742, 0.4091], ["C", "4e", 0.0257, 0.067, 0.3186], ["C", "4e", 0.1264, 0.2, 0.5108], ["C", "4e", 0.1549, 0.5178, 0.8297], ["C", "4e", 0.2574, 0.117, 0.5214], ["C", "4e", 0.2704, 0.007, 0.4313], ["C", "4e", 0.3721, 0.2426, 0.1984], ["C", "4e", 0.474, 0.719, 0.2272], ["H", "4e", 0.0926, 0.7372, 0.0971], ["H", "4e", 0.1113, 0.2164, 0.0808], ["H", "4e", 0.1649, 0.6022, 0.7591], ["H", "4e", 0.284, 0.2445, 0.766], ["H", "4e", 0.3452, 0.1497, 0.1358], ["H", "4e", 0.3724, 0.5575, 0.9405], ["H", "4e", 0.3836, 0.725, 0.2923], ["H", "4e", 0.4691, 0.6184, 0.1755], ["O", "4e", 0.3779, 0.1362, 0.6158], ["Br", "4e", 0.4262, 0.6372, 0.5885], ["Cl", "4e", 0.1187, 0.5372, 0.3108]], "relaxed_in": "r²SCAN+rVV10", "starting_structure": "a measured one from the Crystallography Open Database"}, "ground_state": {"method": "r²SCAN+rVV10", "program": "dft", "energy_above_hull_meV_per_atom": 199, "magnetic_order": "none"}, "notes_on_the_results": {"notes": ["Among the atoms of Cl, Vzz lies along 2 different directions.", "By Löwdin's projections, Cl's p orbital along the axis of Vzz holds 1.28 electrons, and the two across it 1.94 each on average. These counts move charge from anions to cations, so they compare only between sites with like neighbours, and to about 0.03 electron. In our tests such counts followed large changes of a gradient, but not always those of about 10%.", "Where the asymmetry is near 1, Vzz's sign and axis say little.", "The remaining notes are on the crystal's structure and ground state.", "Its volume ends 7% smaller than in the measured structure from which it began. The calculation leaves out thermal and zero-point expansion."]}, "run_times": {"this_property": ["r²SCAN+rVV10 single point with electric field gradients (76 atoms, 54 k-points): 37 s on 16 vCPUs (Intel Xeon).", "r²SCAN+rVV10 single point (76 atoms, 54 k-points): 52 s on 16 vCPUs (Intel Xeon).", "Together these used 24 vCPU-minutes."]}}